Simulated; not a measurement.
{"formula": "NiCo3Se4", "space_group": "P-43m", "property": "electric field gradients and quadrupole couplings", "method": {"name": "r²SCAN", "program": "our DFT code", "known_error": "In our tests on 74 crystals, none a known magnet or with a U, 83 quadrupole couplings lay typically 10% from the measured ones, but small ones can be far off, and in four salts with nearly degenerate d orbitals Fe's Mössbauer splittings were mostly 1.6 to 3 times too large."}, "notes": ["The gradients are for atoms at rest. Vzz is the tensor's principal value of largest size. A coupling is the size of eQVzz/h, for the isotope's tabulated quadrupole moment Q (Stone, IAEA, INDC(NDS)-0833, 2021).", "The gradient at Ni is less sure than the known error says. In our repeats of gradients over 0.3 × 10²¹ V/m² that passed our other checks, our DFT code's and VASP's sizes differed by over a quarter at 17 of 48 sites of Ni and 12 of 44 of Ir, against 4% of all others.", "The remaining notes are on the crystal's structure and ground state.", "Without a U, r²SCAN can turn an insulating sulfide or selenide with moments into a metal, as r²SCAN did GaV₄S₈ in our tests, though most such metals had no gap in HSE06 either.", "r²SCAN can give a metal moments that are too large, or that the real one lacks, and can choose the wrong order.", "r²SCAN puts the magnetic metals Cr, Fe and Co too low in energy beside many of their compounds, so this crystal's energy above the hull may be too high."], "caution": "Some of these results are doubtful; see the notes after them.", "structure": {"cell": {"a": 5.415}, "sites": [["Ni", "1a", 0, 0, 0], ["Co", "3d", 0.5, 0, 0], ["Se", "4e", 0.2546, 0.2546, 0.2546]], "relaxed_in": "r²SCAN", "starting_structure": "a calculated one from the Alexandria database"}, "values": {"sites": {"Ni": {"Vzz_1e21_V_per_m2": -0.08, "asymmetry": 0.0, "isotope": "61Ni", "quadrupole_coupling_size_MHz": 0.297, "highest_NQR_line_MHz": 0.149}, "Co": {"Vzz_1e21_V_per_m2": 6.46, "asymmetry": 0.21, "Vzz_axis": "along ⟨100⟩", "isotope": "59Co", "quadrupole_coupling_size_MHz": 65.6, "highest_NQR_line_MHz": 14.0}, "Se": {"Vzz_1e21_V_per_m2": 7.52, "asymmetry": 0.41}}}, "ground_state": {"method": "r²SCAN", "program": "our DFT code", "energy_above_hull_meV_per_atom": 73, "magnetic_order": "antiferromagnetic"}, "notes_on_the_results": {"notes": ["By Löwdin's projections, Co's d orbitals hold 7.65 electrons, and dxy + dx²−y² − (dxz + dyz)/2 − dz² is +0.27, with z along the axis of Vzz. These counts move charge from anions to cations, so they compare only between sites with like neighbours, and to about 0.03 electron. A positive imbalance makes Vzz more positive, but uneven p orbitals, which aren't counted, often outweigh it.", "At Ni and Se, a coarser mesh of k-points may change the gradient by up to a quarter, or by 0.04 × 10²¹ V/m² where it is small.", "The gradients are those of the magnetic state, whose order, uneven filling of the orbitals or slight distortion can give a site a gradient or an asymmetry that the structure's symmetry forbids. Where it makes a site's atoms differ, the largest is given. Vzz runs from +1.93 to +6.46 at Co. An NQR line leaves out the hyperfine field of that order, which would split it.", "The remaining notes are on the crystal's structure and ground state.", "In its magnetic order, a distortion strains the crystal by up to 2.1% and shifts atoms by up to 0.02 Å, which is averaged out in the structure that is given."]}, "run_times": {"this_property": ["Our DFT code, r²SCAN single point with electric field gradients, 2 runs (16 atoms, spin-polarised): 88 s (294 k-points) and 8.4 min (576 k-points) on 16 vCPUs.", "Our DFT code, r²SCAN single point (16 atoms, 294 k-points, spin-polarised): 4.1 min on 16 vCPUs (Intel Xeon).", "Together these used 3.7 vCPU-hours."]}}